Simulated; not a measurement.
{"formula": "Ti5SiB2", "space_group": "I4/mcm", "property": "optical response and colour of a metal", "method": {"name": "r²SCAN", "program": "dft", "known_error": "In our tests on 21 metals, its reflectance near 633 nm missed the measured one by 4 percentage points in the median, but by 19 to 28 in copper, TiN and AuAl₂, and in an earlier test by 38 in VN."}, "notes": ["The spectrum is that of independent particles, without local fields or spin–orbit coupling. The free electrons' damping isn't calculated, but taken as 0.1 eV. The transitions between bands are smeared by 0.1 eV, and their lifetimes, which would smooth peaks and dips, are left out.", "A reflectance is a flat surface's at normal incidence, and the colour is that of its mirror reflection in daylight. They and ε are means over polarisations. The film is free-standing and has that mean ε, and the sunlight is AM1.5G. The sphere is far smaller than the wavelength, and a value for a range is a mean over photon energy.", "These are the figures of the magnetic order that is given, and can change much with that order. The plasma energy and colour can be far off if the moments are false.", "The lowest plasmon is taken as the first energy at which ε₁ rises through zero with an ε₂ under 2, or under 5 if that zero is sharp. The strongest peak of energy loss can lie far higher. Over 8 eV ε₁ often grazes zero, so the plasmon can be many eV wide, and another zero could have counted. Its energy hasn't been tested against measurement.", "The remaining notes are on the crystal's structure and ground state.", "r²SCAN can give a metal moments that are too large, or that the real one lacks, and can choose the wrong order."], "structure": {"cell": {"a": 6.122, "c": 11.467}, "sites": [["Ti", "4c", 0, 0, 0], ["Ti", "16l", 0.1723, 0.6723, 0.1358], ["Si", "4a", 0, 0, 0.25], ["B", "8h", 0.3917, 0.8917, 0]], "relaxed_in": "r²SCAN", "starting_structure": "a calculated one from the Open Quantum Materials Database"}, "values": {"unscreened_plasma_energy_of_free_electrons_eV": 2.4, "polarisation_of_plasmon_and_onset": "none, as they are those of the mean ε", "lowest_plasmon_eV": 18.99, "interband_onset_eV": null, "reflectance_percent": {"450 nm": 46, "550 nm": 50, "633 nm": 52, "650 nm": 52}, "permittivity_at_633_nm": {"ε1": 4.0, "ε2": 21}, "interband_ε2": {"0.5 eV": 60, "0.75 eV": 40, "1 eV": 27, "1.25 eV": 21, "1.5 eV": 20, "2 eV": 21, "3 eV": 14, "5 eV": 8.9}, "colour_CIELAB": {"L*": 76, "a*": 0, "b*": 4, "C*": 4}, "sunlight_absorbed_by_an_opaque_piece_percent": 47, "daylight_through_a_10_nm_film_percent": 25, "width_of_hyperbolic_range_eV": 0.0, "absorption_of_a_small_sphere_in_water_um2_per_um3": {"400 to 700 nm": 14, "700 to 1350 nm": 5.6}, "mean_interband_ε2_from_800_to_2500_nm": 31}, "ground_state": {"method": "r²SCAN", "program": "dft", "energy_above_hull_meV_per_atom": 45, "magnetic_order": "ferromagnetic"}, "notes_on_the_results": {"notes": ["The mean ε₁ first rises through zero at 1.05 eV, but with an ε₂ of 26 that is too damped to count as a plasmon. The lowest zero that is sharp, or has little loss, is the plasmon at 18.99 eV.", "The mean ε₂ of the transitions between bands is already over 1 at 0.3 eV, the lowest energy that is looked at, so no onset is given. A clear window, in which it stays under 1 just above the plasmon, is looked for only where the plasmon lies under 5 eV.", "The absorption of a small sphere of it in water has no strong, clear peak between 0.5 and 5 eV, but rises to 56 μm² per μm³ by 5 eV. The sphere's plasmon needs ε₁ near −3.5 and a small ε₂.", "From 7.51 eV to 8 eV, the highest that is looked at, ε₁ is negative for one polarisation and positive for another, and that is the widest of several such stretches. But to count as hyperbolic it has to be larger in size than ε₂ in both, and no such range is 0.05 eV wide. Within that stretch it comes nearest at 7.84 eV, where ε is 0.91 + 5.5i across c and −0.87 + 5.1i along c."]}, "run_times": {"this_property": ["r²SCAN single point with independent-particle optics (16 atoms, 432 k-points, 193 bands, k·p interpolation between the k-points, spin-polarised): 93 s on 16 vCPUs (AMD EPYC)."]}}